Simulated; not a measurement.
{"material": "amorphous Ti₄₉Ta₃₁Al₂₀ oxide", "family": "optical oxide films and glasses", "design": {"base": "Ti", "second": "Al", "second_percent": 20, "third": "Ta", "third_percent": 31, "fourth": null, "fourth_percent": 0}, "nominal_atomic_percent": {"Al": 6.55, "O": 67.27, "Ta": 10.15, "Ti": 16.04}, "method": "The learned potential PET-MAD-S 1.6 cooled 6 melts of about 100 atoms (starting temperature 3800 to 4200 K) at 84 to 93 K/ps, with its pressure corrected to DFT's, to 45% of their starting temperature, and then to 300 K in a few ps. r²SCAN+rVV10 then relaxed each glass's atoms and volume at 0 K. Springs kept the hot anions from pairing. So fast a quench leaves more disorder than a real glass has, and the composition may really crystallise or unmix. VASP then calculated the cells in r²SCAN+rVV10 at one k-point, without spin. A cell counts as relaxed if no force is over 0.15 eV/Å. A learned potential proposes how the ions follow a strain or a field, and directions in which it slides are pinned. That can leave one cell's modulus a fifth too high. The moduli are Voigt's averages, an upper bound. Neighbours are counted within 1.32 times the cation's usual distance to its three nearest anions, and their means are over the cations. The mean bond length averages each kind of bond's median. The formation energy is from the elements' crystals and molecules, whose runs had their own cutoff and k-meshes, with no correction. The electrons' responses are plain r²SCAN's. The spectrum is of independent electrons on a finer mesh, with the empty bands raised by HSE06's shift. Tauc's line is fitted where α is 30,000 to 200,000 per cm, and no gap is given where it ends well below the cells' lowest transitions. The index is at 633 nm, from ε∞ in a finite field, with that spectrum's dispersion.", "check_against_measurements": {"summary": "Against measurements on dense films and bulk glasses of oxides and oxynitrides, this method's mean error, and its root-mean-square error in a change, were: density 1% low and 5% (45 cases); Young's modulus 18% low and 21% (29 cases); index 1% high and 3% (34 cases); dielectric constant κ 3% low and 37% (76 cases); Tauc gap 13% low and 23% (31 cases, and 1 with no value). Over amorphous materials of all sorts, they were 1% high and 2% for 50 bond lengths, and 1% high and 13% for 53 coordination numbers. No formation energy or thermal conductivity was compared.", "properties": {"density": {"bar": "met", "least_change_taken_as_resolved": "12%"}, "Young's modulus": {"bar": "missed, with an error in a change of 21% (23% among films), against a bar of 11% and 64% for predicting no change", "least_change_taken_as_resolved": "26%"}, "refractive index": {"bar": "missed, with an error in a change of 4.1% among films, against a bar of 3.5% and 19% for predicting no change", "least_change_taken_as_resolved": "7%"}, "dielectric constant κ": {"bar": "missed, with an error in a change of 37% (45% among films), against a bar of 15% and 90% for predicting no change", "least_change_taken_as_resolved": "57%"}, "Tauc gap": {"bar": "missed, with an error in a change of 23%, against a bar of 9% and 39% for predicting no change", "least_change_taken_as_resolved": "26%"}, "mean bond length": {"bar": "missed, with an error in a change of 2.7% among films, against a bar of 2% and 22% for predicting no change", "least_change_taken_as_resolved": "4%"}, "mean coordination number": {"bar": "missed, with an error in a change of 13% (15% among films), against a bar of 10% and 69% for predicting no change", "least_change_taken_as_resolved": "17%"}}}, "density_g_per_cm3": {"mean": 5.318, "standard_error": 0.061, "cells": 6}, "youngs_modulus_gpa": {"mean": 111.413, "standard_error": 5.806, "cells": 6}, "refractive_index": {"mean": 2.188, "standard_error": 0.023, "cells": 4}, "static_dielectric_constant": {"mean": 20.848, "standard_error": 0.253, "cells": 4}, "tauc_gap_ev": {"mean": 4.157, "standard_error": 0.04, "cells": 4}, "mean_coordination": {"mean": 5.444, "standard_error": 0.065, "cells": 6}, "mean_bond_length_angstrom": {"mean": 1.927, "standard_error": 0.005, "cells": 6}, "formation_energy_ev_per_atom": {"mean": -3.175, "standard_error": 0.002, "cells": 6}, "reuss_lower_bound_on_youngs_modulus_gpa": 98.798, "neighbours": {"Al": {"O": {"number": 4.564, "median_distance_angstrom": 1.805}}, "O": {"Al": {"number": 0.442, "median_distance_angstrom": 1.805}, "Ta": {"number": 0.903, "median_distance_angstrom": 1.98}, "Ti": {"number": 1.303, "median_distance_angstrom": 1.931}}, "Ta": {"O": {"number": 5.967, "median_distance_angstrom": 1.98}}, "Ti": {"O": {"number": 5.469, "median_distance_angstrom": 1.931}}}, "spectrum": {"note": "Near and below the gap it includes the defect states that so fast a quench leaves.", "photon_energy_ev": [3.2, 3.7, 4.2, 4.7, 5.2, 5.7, 6.2, 6.7, 7.2], "epsilon_2": [0.0, 0.0, 0.047, 0.842, 2.802, 4.598, 5.166, 5.247, 5.185]}, "notes_on_the_results": {"remarks": ["HSE06's highest filled and lowest empty levels at Γ, which may be a defect's, lie 3.90, 4.39, 4.22, 4.20 eV apart in the cells. It puts the six levels on each side of the gap 1.20 eV further apart, on average, than r²SCAN does.", "Tauc's line is fitted to the cells' mean r²SCAN spectrum of independent electrons, raised by that much, where α is 30,000 to 200,000 cm⁻¹. α first reaches 10,000 cm⁻¹ at 4.35 eV and 100,000 cm⁻¹ at 4.80 eV.", "The cells' own indices are 2.240, 2.207, 2.170, 2.133, and those cells' mean density is 5.339 g/cm³."]}, "run_times": ["melt and quench on the learned potential PET-MAD-S 1.6 (with VASP's single points, to correct its pressure), 6 runs (98 to 104 atoms): 7,058 to 13,360 s each on 4 vCPUs (AMD EPYC).", "r²SCAN+rVV10 relaxation in VASP, 6 runs (98 to 104 atoms): 454 to 2,399 s each on 16 vCPUs (AMD EPYC, Intel Xeon).", "r²SCAN response to a field in VASP, 4 runs (98 to 103 atoms): 960 to 2,029 s each on 16 vCPUs (AMD EPYC, Intel Xeon).", "r²SCAN+rVV10 force constants in VASP, 4 runs (98 to 103 atoms): 533 to 917 s each on 16 vCPUs (AMD EPYC, Intel Xeon).", "r²SCAN+rVV10 elastic constants in VASP, 6 runs (98 to 104 atoms): 897 to 1,613 s each on 16 vCPUs (AMD EPYC, Intel Xeon).", "HSE06 levels in VASP, 4 runs (98 to 103 atoms): 204 to 337 s each on 16 vCPUs (AMD EPYC, Intel Xeon).", "r²SCAN optical spectrum in VASP, 4 runs (98 to 103 atoms): 552 to 1,189 s each on 16 vCPUs (AMD EPYC, Intel Xeon)."]}